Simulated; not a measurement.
{"formula": "ScRh3B", "space_group": "Pm-3m", "property": "optical response and colour of a metal", "method": {"name": "r²SCAN", "program": "dft", "known_error": "In our tests on 21 metals, its reflectance near 633 nm missed the measured one by 4 percentage points in the median, but by 19 to 28 in copper, TiN and AuAl₂, and in an earlier test by 38 in VN."}, "notes": ["The spectrum is that of independent particles, without local fields or spin–orbit coupling. The free electrons' damping isn't calculated, but taken as 0.1 eV. The transitions between bands are smeared by 0.1 eV, and their lifetimes, which would smooth peaks and dips, are left out.", "A reflectance is a flat surface's at normal incidence, and the colour is that of its mirror reflection in daylight. They and ε are means over polarisations. The film is free-standing and has that mean ε, and the sunlight is AM1.5G. The sphere is far smaller than the wavelength, and a value for a range is a mean over photon energy.", "The lowest plasmon is taken as the first energy at which ε₁ rises through zero with an ε₂ under 2, or under 5 if that zero is sharp. The strongest peak of energy loss can lie far higher. Over 8 eV ε₁ often grazes zero, so the plasmon can be many eV wide, and another zero could have counted. Its energy hasn't been tested against measurement."], "structure": {"cell": {"a": 4.092}, "sites": [["Sc", "1a", 0, 0, 0], ["Rh", "3c", 0, 0.5, 0.5], ["B", "1b", 0.5, 0.5, 0.5]], "relaxed_in": "r²SCAN", "starting_structure": "a measured one from the Crystallography Open Database"}, "values": {"unscreened_plasma_energy_of_free_electrons_eV": 3.68, "lowest_plasmon_eV": 14.16, "interband_onset_eV": null, "reflectance_percent": {"450 nm": 64, "550 nm": 56, "633 nm": 54, "650 nm": 55}, "permittivity_at_633_nm": {"ε1": 12, "ε2": 26}, "interband_ε2": {"0.5 eV": 21, "0.75 eV": 20, "1 eV": 12, "1.25 eV": 12, "1.5 eV": 18, "2 eV": 25, "3 eV": 16, "5 eV": 9.2}, "colour_CIELAB": {"L*": 80, "a*": -2, "b*": -6, "C*": 6}, "sunlight_absorbed_by_an_opaque_piece_percent": 47, "daylight_through_a_10_nm_film_percent": 14, "absorption_of_a_small_sphere_in_water_um2_per_um3": {"400 to 700 nm": 9.6, "700 to 1350 nm": 3.3}, "mean_interband_ε2_from_800_to_2500_nm": 16}, "ground_state": {"method": "r²SCAN", "program": "dft", "energy_above_hull_meV_per_atom": 0, "magnetic_order": "none"}, "notes_on_the_results": {"notes": ["The mean ε₁ first rises through zero at 0.69 eV, but with an ε₂ of 21 that is too damped to count as a plasmon. The lowest zero that is sharp, or has little loss, is the plasmon at 14.16 eV.", "Up to 8 eV, the mean ε₂ of the transitions between bands has local peaks of 39 at 2.5 eV and 8.0 at 7.7 eV. It is already over 1 at 0.3 eV, the lowest energy that is looked at, so no onset is given. A clear window, in which it stays under 1 just above the plasmon, is looked for only where the plasmon lies under 5 eV.", "Between 0.5 and 5 eV, a small sphere of it in water absorbs with its most prominent peak at 0.99 eV, where its cross-section for each volume is 5.6 μm² per μm³ and ε is 4.8 + 14i. By 5 eV that cross-section has risen further, to 54. The sphere's plasmon needs ε₁ near −3.5 and a small ε₂."]}, "run_times": {"this_property": ["r²SCAN single point with independent-particle optics (5 atoms, 864 k-points, 42 empty bands): 65 s on 4 vCPUs (Intel Xeon)."]}}